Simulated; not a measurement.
{"formula": "Ca3Si2O7", "space_group": "P2_1/c", "property": "electronic permittivity and Born charges", "method": {"name": "HSE06 perturbation theory, with the ions held, on the structure from r²SCAN", "program": "dft", "known_error": "In our tests of HSE06 on 19 crystals without moments, the electronic permittivity was typically 2% from the measured one, and at worst 35% too low."}, "notes": ["The indices and the reflectance, at normal incidence, hold well below the gap and above the vibrations, and the polarisability is by Clausius and Mossotti's relation. A single permittivity is a mean over directions, and the single index and the reflectance follow from the mean electronic permittivity. The principal indices are listed lowest first, and the birefringence is their spread.", "Tensors have x along a and y in the plane of a and b, and a Born tensor is that of the atom at its site's listed position, with a row for each direction of the field. An element's sites are numbered in the structure's order.", "The structure's stability wasn't tested in HSE06.", "The remaining notes are on the crystal's structure and ground state.", "The gap in r²SCAN is typically 20 to 30% too narrow, by our tests."], "structure": {"cell": {"a": 7.859, "b": 8.89, "c": 10.56, "beta": 119.5}, "sites": [["Ca", "4e", 0.2094, 0.0751, 0.1684], ["Ca", "4e", 0.285, 0.0929, 0.8411], ["Ca", "4e", 0.2896, 0.5587, 0.0089], ["Si", "4e", 0.0161, 0.2156, 0.4102], ["Si", "4e", 0.4324, 0.734, 0.296], ["O", "4e", 0.0266, 0.1036, 0.9015], ["O", "4e", 0.0671, 0.163, 0.5729], ["O", "4e", 0.1568, 0.1415, 0.3569], ["O", "4e", 0.21, 0.6542, 0.2029], ["O", "4e", 0.4213, 0.6021, 0.857], ["O", "4e", 0.451, 0.1021, 0.089], ["O", "4e", 0.4924, 0.2391, 0.3217]], "relaxed_in": "r²SCAN", "starting_structure": "a measured one from the Crystallography Open Database"}, "values": {"electronic_permittivity": 2.7, "refractive_index": 1.64, "principal_refractive_indices": [1.64, 1.641, 1.648], "birefringence": 0.009, "reflectance_below_the_gap": 0.059, "electronic_polarisability_Å3_per_formula_unit": 13.9, "electronic_permittivity_tensor": [[2.72, 0, 0], [0, 2.69, 0], [0, 0, 2.69]], "born_charges_e": [{"site": "Ca1", "mean": 2.32, "tensor": [[2.28, 0.2, -0.03], [0.25, 2.31, -0.13], [0, -0.09, 2.37]]}, {"site": "Ca2", "mean": 2.4, "tensor": [[2.37, -0.11, -0.1], [-0.16, 2.32, 0.08], [-0.13, 0.05, 2.49]]}, {"site": "Ca3", "mean": 2.37, "tensor": [[2.45, 0.04, -0.03], [0.03, 2.31, 0.22], [-0.03, 0.28, 2.35]]}, {"site": "Si1", "mean": 2.91, "tensor": [[3.06, 0.13, 0.21], [0.02, 2.83, 0], [0.11, 0, 2.84]]}, {"site": "Si2", "mean": 2.91, "tensor": [[2.89, -0.05, 0.1], [-0.18, 3.0, 0.13], [0.22, 0.17, 2.84]]}, {"site": "O1", "mean": -1.84, "tensor": [[-1.71, -0.13, -0.05], [-0.19, -2.22, -0.12], [-0.07, -0.11, -1.57]]}, {"site": "O2", "mean": -1.83, "tensor": [[-1.61, -0.14, 0.04], [-0.18, -1.66, 0.1], [0.09, 0.14, -2.22]]}, {"site": "O3", "mean": -1.87, "tensor": [[-2.07, 0.3, 0.42], [0.31, -1.83, -0.01], [0.39, 0.05, -1.7]]}, {"site": "O4", "mean": -1.88, "tensor": [[-2.26, -0.01, -0.84], [-0.01, -1.5, -0.01], [-0.79, -0.01, -1.88]]}, {"site": "O5", "mean": -1.83, "tensor": [[-1.66, -0.19, 0.09], [-0.26, -2.16, 0.28], [0.09, 0.31, -1.66]]}, {"site": "O6", "mean": -1.83, "tensor": [[-1.65, 0.02, -0.08], [0.04, -1.76, -0.25], [-0.08, -0.34, -2.06]]}, {"site": "O7", "mean": -1.84, "tensor": [[-2.08, 0.16, 0.27], [0.14, -1.64, 0.06], [0.21, 0.07, -1.79]]}]}, "measured": ["Measured: refractive index 1.644 (rankinite, at 589 nm, biaxial crystal).", "Measured: size of the birefringence 0.009 (rankinite, single crystal, at 589 nm)."], "ground_state": {"method": "r²SCAN", "program": "dft", "energy_above_hull_meV_per_atom": 5, "magnetic_order": "none"}, "run_times": {"this_property": ["HSE06 single point (48 atoms, 6 k-points): 87 s on 16 vCPUs (AMD EPYC).", "HSE06 DFPT permittivity and Born charges with their ground state (48 atoms, 6 k-points): 11 min on 16 vCPUs (AMD EPYC).", "Together these used 3.3 vCPU-hours."]}}